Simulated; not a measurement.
{"formula": "PrCo4B", "space_group": "P6/mmm", "property": "electric field gradients and quadrupole couplings", "method": {"name": "r²SCAN", "program": "our DFT code", "known_error": "In our tests on 74 crystals, none a known magnet or with a U, 83 quadrupole couplings lay typically 10% from the measured ones, but small ones can be far off, and in four salts with nearly degenerate d orbitals Fe's Mössbauer splittings were mostly 1.6 to 3 times too large."}, "notes": ["The gradients are for atoms at rest. Vzz is the tensor's principal value of largest size. A coupling is the size of eQVzz/h, for the isotope's tabulated quadrupole moment Q (Stone, IAEA, INDC(NDS)-0833, 2021). A site's number counts its element's sites in the structure's order.", "In our tests on five metals of lanthanides with 4f in the core, each relaxed in both codes, our DFT code's and VASP's gradients at atoms other than the lanthanide and Pt differed by up to a quarter, and small ones and their asymmetries by more.", "Any hyperfine field from the 4f moments of Pr is left out.", "The remaining notes are on the crystal's structure and ground state.", "Pr is calculated as trivalent, with its 4f electrons held in the core, so their moment and levels are left out. Its PAW file is pslibrary's, regenerated with an added f projector that was set by agreement with VASP.", "r²SCAN puts the magnetic metals Cr, Fe and Co too low in energy beside many of their compounds, so one that has been made can seem unstable, most of all where that element is among its competing phases.", "r²SCAN can give a metal moments that are too large, or that the real one lacks, and can choose the wrong order."], "caution": "Some of these results are doubtful; see the notes after them.", "structure": {"cell": {"a": 5.135, "c": 6.781}, "sites": [["Pr", "1a", 0, 0, 0], ["Pr", "1b", 0, 0, 0.5], ["Co", "2c", "1/3", "2/3", 0], ["Co", "6i", 0.5, 0, 0.2875], ["B", "2d", "1/3", "2/3", 0.5]], "relaxed_in": "r²SCAN", "starting_structure": "a measured one from the Crystallography Open Database"}, "values": {"sites": {"Pr1": {"Vzz_1e21_V_per_m2": null}, "Pr2": {"Vzz_1e21_V_per_m2": null}, "Co1": {"Vzz_1e21_V_per_m2": -3.15, "asymmetry": 0.75, "isotope": "59Co", "quadrupole_coupling_size_MHz": 32.0, "highest_NQR_line_MHz": 6.45}, "Co2": {"Vzz_1e21_V_per_m2": -2.65, "asymmetry": 0.24, "isotope": "59Co", "quadrupole_coupling_size_MHz": 26.9, "highest_NQR_line_MHz": 5.73}, "B": {"Vzz_1e21_V_per_m2": -0.37, "asymmetry": 0.61, "Vzz_axis": "along c", "isotope": "11B", "quadrupole_coupling_size_MHz": 0.361, "highest_NQR_line_MHz": 0.192}}}, "ground_state": {"method": "r²SCAN", "program": "our DFT code", "energy_above_hull_meV_per_atom": 94, "magnetic_order_without_4f_moments": "ferromagnetic", "kind_of_order_is_decided_in_this_method": false}, "notes_on_the_results": {"notes": ["In 10²¹ V/m², Vzz comes out as +13.4 (asymmetry 0.02) at Pr1 and +22.9 (asymmetry 0.06) at Pr2. That isn't given as a value, since the 4f electrons are frozen as a round shell, which leaves out their own gradient.", "By Löwdin's projections, B's p orbital along the axis of Vzz holds 1.01 electrons, and the two across it 0.90 each on average. These counts move charge from anions to cations, so they compare only between sites with like neighbours, and to about 0.03 electron. In our tests an imbalance of under 0.2 electron followed the gradient poorly.", "At Co1 and Co2, a coarser mesh of k-points may change the gradient by up to a quarter, or by 0.04 × 10²¹ V/m² where it is small.", "The gradients are those of the magnetic state, whose order, uneven filling of the orbitals or slight distortion can give a site a gradient or an asymmetry that the structure's symmetry forbids. Where it makes a site's atoms differ, the largest is given. Vzz runs from −2.65 to +0.84 at Co2. An NQR line leaves out the hyperfine field of that order, which would split it.", "The remaining notes are on the crystal's structure and ground state.", "The magnetic order is undecided, since no other order was obtained on this structure.", "A distortion to a lower symmetry strains the crystal by up to 1.4% and shifts atoms by up to 0.03 Å, which is averaged out in the structure that is given."]}, "run_times": {"this_property": ["Our DFT code, r²SCAN single point with electric field gradients, 2 runs (12 atoms, spin-polarised): 64 s (600 k-points) and 84 s (1,152 k-points) on 16 vCPUs (AMD EPYC).", "Our DFT code, r²SCAN single point (12 atoms, 800 k-points, spin-polarised): 64 s on 16 vCPUs (AMD EPYC).", "Together these used 57 vCPU-minutes."]}}